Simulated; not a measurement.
{"formula": "Ba3NbP3O", "space_group": "Pnma", "property": "band gap under pressure", "method": {"name": "r²SCAN+rVV10, from cells of slightly less and more volume with the shape and atoms relaxed, at 0 K", "program": "dft", "known_error": "In our tests of r²SCAN on nine mostly stiff crystals without moments, the gap's dE/d ln V was on average 1.0 eV from the measured one and its dE/dP 7 meV per GPa, though a soft crystal's error per GPa can be many times that."}, "notes": ["The remaining notes are on the crystal's structure and ground state.", "The gap in r²SCAN+rVV10 is typically 20 to 30% too narrow, by our tests."], "caution": "Some of these results are doubtful; see the notes after them.", "values": {"gap_slope_with_pressure_meV_per_GPa": -0.3, "gap_slope_with_log_volume_eV": 0.01, "least_direct_gap_slope_with_log_volume_eV": null, "hydrostatic_bulk_modulus_GPa": 45.0}, "structure": {"cell": {"a": 6.634, "b": 10.927, "c": 13.254}, "sites": [["Ba", "4c", 0.2242, 0.25, 0.1287], ["Ba", "8d", 0.2464, 0.5449, 0.3675], ["Nb", "4c", 0.1654, 0.25, 0.5458], ["P", "4c", 0.2262, 0.25, 0.3689], ["P", "8d", 0.2369, 0.5578, 0.1161], ["O", "4c", 0.3827, 0.25, 0.9465]], "relaxed_in": "r²SCAN+rVV10", "starting_structure": "a guess, made by putting other elements into another crystal's structure, and relaxing or resizing it with learned potentials"}, "ground_state": {"method": "r²SCAN+rVV10", "program": "dft", "energy_above_hull_meV_per_atom": 0, "band_gap_eV": 1.35, "magnetic_order": "none"}, "notes_on_the_results": {"notes": ["With 2% less and more volume (steps of 0.02 in ln V), and the shape and atoms relaxed, the pressure changes by +0.93 and −0.87 GPa, which is a bulk modulus of 45.0 GPa. Each 1% of volume changes a by 0.33%, b by 0.24% and c by 0.42%.", "The r²SCAN+rVV10 gap changes by +3 meV when squeezed and by +4 meV when stretched, so dE/d ln V is 0.01 eV and dE/dP is −0.3 meV per GPa. The two sides differ, so that slope is rough.", "The least direct gap changes by +7 meV when squeezed and by +1 meV when stretched. Those make no single slope. The squeezed side alone gives a dE/d ln V of −0.37 eV and the stretched side 0.06, and neither counts as a result.", "A slope of under 1 eV in the volume is within the method's error, so even its sign is unsure."]}, "run_times": {"this_property": ["r²SCAN+rVV10 relaxation in a fixed cell, 6 runs (32 atoms, 54 k-points): from 39 s (3 steps) to 63 s (5 steps) on 16 vCPUs (AMD EPYC), summing to 5.2 min.", "r²SCAN+rVV10 single point with band energies, 3 runs (32 atoms, 12 k-points, bands at 22 k-points): 16 to 24 s each on 16 vCPUs (AMD EPYC), summing to 63 s.", "Together these used 1.7 vCPU-hours."]}}